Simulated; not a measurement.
{"formula": "La2In3Al", "space_group": "Fmmm", "property": "orbital make-up of the electronic states", "method": {"name": "r²SCAN, with Löwdin's projections of the states", "program": "our DFT code", "known_error": "In our tests on 61 crystals, our DFT code and VASP agreed within 0.05 eV on a centre and 1 point on a share nine times in ten, but another choice of orbitals often changes a share by 10 to 60% of itself, and typically moves a centre by 0.1 eV, or by 0.3 for an early metal's d and 0.7 for a metal's p."}, "notes": ["Our DFT code projects the states on free atoms' orbitals, made orthogonal by Löwdin's method, and our own script averages over energy, so counts and shares are approximate.", "A shell's centre is the mean energy of the middle 80% of its filled states, over all its element's atoms, and its marks are the means around their 10% and 90% points. Its count includes its share of the bonds, so a formally empty shell has one too.", "Energies are from the Fermi level, and states are counted down to −12 eV, or −17 for La 5d, In 5s, In 5p and Al 3p. A shell may have gaps between its marks, so its centre is a mean and needn't be a level. Weight in a distant band can pull a mark far out, and the centre too.", "Densities of states are of both spins, and are converged to about 5%, except beside narrow peaks and in dips. Those at the Fermi level are averaged over about 0.1 eV, so beside a steep edge they take in its tail.", "The rest of the states lies in shells that aren't named, such as most elements' outer s, or in no orbital, as between the atoms. Most metals' empty p shells aren't projected on, so their neighbours' counts and shares take in part of that weight.", "The d shell of La is wide enough to take in part of the neighbours' states, so its weight in the filled states and at the Fermi level can be too high.", "The f shell of La is empty in the free atom, so its count is mixed in from other states, and its weight in the filled states and at the Fermi level depends much on the projection.", "These states are calculated without spin–orbit coupling, which would split In 5p."], "values": {"filled_shells": {"La 5d": {"electrons_per_atom": 2.2, "centre_eV": -1.78, "lower_mark_eV": -5.9, "upper_mark_eV": -0.2}, "La 4f": {"electrons_per_atom": 0.1, "centre_eV": -1.38, "lower_mark_eV": -4.1, "upper_mark_eV": -0.2}, "In 5s": {"electrons_per_atom": 1.0, "centre_eV": -6.11, "lower_mark_eV": -7.7, "upper_mark_eV": -3.3}, "In 5p": {"electrons_per_atom": 2.1, "centre_eV": -2.36, "lower_mark_eV": -6.0, "upper_mark_eV": -0.6}, "Al 3p": {"electrons_per_atom": 2.1, "centre_eV": -2.39, "lower_mark_eV": -6.1, "upper_mark_eV": -0.6}}, "states_at_the_fermi_level_per_eV_per_atom": 0.49, "mean_states_per_eV_per_atom_in_ranges_from_the_fermi_level": {"−1.5 to 0 eV": 0.61, "−0.3 to 0 eV": 0.55, "0 to 0.3 eV": 0.52, "0 to 1.5 eV": 0.65}, "shares_at_the_fermi_level_percent": {"La 5d": 53, "In 5p": 25, "Al 3p": 9, "La 4f": 6, "In 5s": 3, "the rest": 5}, "states_at_the_fermi_level_per_eV_per_atom_of_its_element": {"La 5d": 0.78, "La 4f": 0.083, "In 5s": 0.031, "In 5p": 0.24, "Al 3p": 0.26}}, "structure": {"cell": {"a": 8.066, "b": 9.707, "c": 16.814}, "sites": [["La", "8f", 0.25, 0.25, 0.25], ["La", "8g", 0.2474, 0, 0], ["In", "8i", 0, 0, 0.1703], ["In", "16m", 0, 0.2439, 0.4149], ["Al", "8i", 0, 0, 0.3335]], "relaxed_in": "r²SCAN", "starting_structure": "a calculated one from the Alexandria database"}, "ground_state": {"method": "r²SCAN", "program": "our DFT code", "energy_above_hull_meV_per_atom": 27, "magnetic_order": "none"}, "notes_on_the_results": {"notes": ["Within 1.5 eV of the Fermi level the density of states, per eV and atom and averaged over about 0.1 eV, is highest (1.28) at the upper end of that range. Within 1.5 eV of the Fermi level it is lowest (0.42) at +0.70 eV.", "The remaining notes are on the crystal's structure and ground state.", "Started from a learned potential's guess instead, DFT relaxes the crystal into another form, with space group Fmmm and 28.59 Å³ per atom, which is 7 meV per atom lower, and which the energy above the hull doesn't count."]}, "run_times": {"this_property": ["Our DFT code, r²SCAN single point with density of states (12 atoms, 6×6×6 k-mesh, 11×11×11 k-mesh for the density of states): 50 s on 16 vCPUs (AMD EPYC)."]}}